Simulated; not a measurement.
{"formula": "Ba2GaMoO6", "space_group": "I4/mmm", "property": "effective masses", "method": {"name": "r²SCAN+U without spin–orbit coupling or phonons, as the bare bands' conductivity masses, averaged over each edge's carriers at 300 K", "program": "The DFT code and BoltzTraP2 26.3.1"}, "notes": ["A carrier's mass is the harmonic mean over directions.", "The distance to the next band is the least at one k-point, among the states within 0.1 eV of the edge.", "The masses are averaged over magnetic domains.", "The moments are held in their order, which a real crystal may have lost at 300 K. Another order, even of nearly the same energy, can halve or double a heavy mass.", "These masses can depend strongly on the U, and with the same U two codes differed by a quarter in one of our tests. Real carriers in such a crystal may hop as small polarons, which are left out.", "The remaining notes are on the crystal's structure and ground state.", "The gap in r²SCAN+U may be too narrow, but a U on Mo or W can also open a gap in a crystal that is really a metal.", "r²SCAN+U can choose the wrong magnetic order, or give one to a crystal that really has none.", "A U can give moments to a compound with one d electron that really has none, as it does the metal SrVO₃, and VO₂, whose ions really pair."], "caution": "Some of these results are doubtful; see the notes after them.", "values": {"electron_mass_mₑ": 1.8, "electron_masses_by_direction_mₑ": {"in the ab plane": 2.3, "along c": 1.3}, "electron_density_of_states_mass_mₑ": 3.3, "effective_density_of_conduction_states_at_300_K_per_cm3": 1.5e+20, "distance_to_the_next_conduction_band_of_its_spin_eV": 0.18, "hole_mass_mₑ": 3.9, "hole_masses_by_direction_mₑ": {"in the ab plane": 3.3, "along c": 6.0}, "hole_density_of_states_mass_mₑ": 3.4, "effective_density_of_valence_states_at_300_K_per_cm3": 1.6e+20, "distance_to_the_next_valence_band_of_its_spin_eV": 1.23}, "structure": {"cell": {"a": 5.707, "c": 7.96}, "sites": [["Ba", "4d", 0, 0.5, 0.25], ["Ga", "2a", 0, 0, 0], ["Mo", "2b", 0, 0, 0.5], ["O", "4e", 0, 0, 0.2602], ["O", "8h", 0.248, 0.248, 0]], "relaxed_in": "r²SCAN+U (U = 2.7 eV on Mo)", "starting_structure": "a calculated one from the Alexandria database"}, "ground_state": {"method": "r²SCAN+U", "program": "dft", "energy_above_hull_meV_per_atom": 42, "magnetic_order": "antiferromagnetic"}, "notes_on_the_results": {"notes": ["The magnetic cell is twice as large as the crystal's primitive cell. That folds the bands, so the next band can be the same one, brought from another wavevector."], "on_the_method": {"known_error": "We have no test on magnets or on bands as narrow as its holes', whose masses depend strongly on the functional and the U, and whose real carriers often hop as small polarons."}}, "run_times": {"this_property": ["r²SCAN+U single point with band energies, 6 runs (20 atoms, 192 k-points, spin-polarised): from 14 s (bands at 1 k-point) to 68 s (bands at 320 k-points) on 16 vCPUs (AMD EPYC), summing to 4.5 min.", "BoltzTraP2, band interpolation and Boltzmann transport (20 atoms, 6 bands, 490 irreducible k-points): 4 s on 4 vCPUs (AMD EPYC).", "Together these used 71 vCPU-minutes."]}}